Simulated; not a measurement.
{"step": "CF2CCHCCF* → CCCHCCF2* + F*", "face": "θ-CuAl₂(001)", "about": "Part of a network of reactions for the thermal atomic layer deposition of CuAl2 on itself. The slab was cut from the crystal at rev-vdW-DF2's lattice (a = 6.044, c = 4.870 Å), and is 7.1 Å thick, with its lowest 55% of atoms held and Al outermost. In rev-vdW-DF2 it had the lowest surface energy of 29 endings of 9 low-index faces that aren't polar, each in its smallest cell, at chemical potentials midway between those of the film's equilibria with its two neighbouring solids. In rev-vdW-DF2's tests of this slab with Cl, CO and an adatom, a finer k-mesh than the energies' moved an energy of adsorption by up to 0.07 eV (5.8%), a wider cell (where the site was the same) by 0.02 eV (1.8%), and more held layers by 0.10 eV (8.0%), where the percentages are of those energies' mean size. The film is taken to be this form of the crystal, though it may grow in another, or be amorphous.", "method": "Plane-wave PAW DFT in our DFT code. rev-vdW-DF2 made the structures and vibrations, from starts that learned potentials proposed, and r²SCAN+rVV10, optB88-vdW and RPBE are single points on those structures. optB88-vdW is close kin to rev-vdW-DF2, so their agreement shows little, and RPBE has no dispersion, so it binds large fragments too weakly. A star marks what is adsorbed. Each fragment is alone in its cell on a clean face, where a film that grows is crowded and rough. Energies are electronic, with no zero-point energy unless they say so. The slab is Al64Cu24, with its lowest 48 atoms held, in a cell of 1.46 nm² by 25 Å, with a dipole correction. Its k-mesh is 3×3 for structures and 3×3 for energies, which are extrapolated from a Gaussian smearing of 0.2 eV. Each energy had a search for lower electronic states. rev-vdW-DF2's also tested for a magnet, and the other methods have spin only where it found one. Wavenumbers are with the slab held still, so by the reduced mass the stretch of a bond to one of its atoms is too low, by up to about half where that atom is much the lighter. Reactants and products are each at their lowest found, and apart, from runs that aren't among those timed here. Free molecules and solids were relaxed in rev-vdW-DF2 too, in cells and meshes of their own, and each method has one cutoff for them and the slab. Atoms count as bonded within 1.22 times the sum of their covalent radii plus 0.1 Å, and hollows of different stacking aren't told apart.", "search": "The learned potential PET-MAD began 18 scans and 40 guesses with the bonds half made, and refined the lowest, which it also tried at 24 other places. Another learned potential climbed from 32 copies of the lowest tops. DFT tried 2 of the lowest paths, and a lower one may exist. Moves between sites and conformers are taken to be faster than the step. One calculator jumped between all these structures, which is the likely cause of any warning on its trajectory's energy.", "known_errors": ["Against 15 barriers of small molecules on Ru, Rh, Ir and NiAl, derived from measurements (three are those of functionals that match molecular beams, one of them RPBE), the mean absolute error was 0.41 eV (46% of the mean size) in rev-vdW-DF2, 0.50 (55%) in r²SCAN+rVV10, 0.35 (39%) in optB88-vdW and 0.16 (18%) in RPBE. On average rev-vdW-DF2 put the 7 from the gas 0.56 eV (77%) too low, the 5 splittings on the surface 0.29 eV (31%) too low and the 3 recombinations 0.28 eV (22%) too high. In rev-vdW-DF2, 29 differences between them of over 0.2 eV (0.87 on average) were 58% off, and 86% had the right sign. So rev-vdW-DF2 missed our pass mark (0.2 eV and 25%, with differences under 50% off and 85% right in sign). RPBE met it. Trends between faces are barely tested. No measured case had a halogen, a precursor or a large ligand, or was on Mo or a silicide.", "A random 162 steps were searched again on PET-MAD alone, about three times as hard and from another seed. In rev-vdW-DF2 its top was over 0.1 eV lower (about 14% of a typical barrier) in 24, and that much higher in 11. Only 10 of the lower ones were converged saddles that lead to the products, and those were at most 0.5 eV lower.", "As a test of the program alone, VASP made r²SCAN+rVV10 single points on the same structures for 1099 steps of smaller fragments without spin. Its barriers differed from our DFT code's by a mean 0.004 eV (0.6% of their mean size), and by at most 0.03."], "outcome": "The top is a saddle that was converged on DFT's forces, with a negative curvature along its mode. DFT relaxations from its two sides gave the structures before and after it. Those could stop at 0.05 eV/Å, so either may be a shelf and no true minimum. The saddle's mode hardly changes the reacting F–C distance, so it's mainly another motion, such as a turn, a slide or an approach to the slab.", "top_above_the_reactants_eV": {"rev-vdW-DF2": 0.06, "r²SCAN+rVV10": -0.04, "optB88-vdW": 0.09, "RPBE": 0.21, "range": "0.25 eV, of values near zero (0.13 eV without RPBE)"}, "top_above_the_free_molecule_eV": {"rev-vdW-DF2": -4.44, "r²SCAN+rVV10": -4.8, "optB88-vdW": -4.58, "RPBE": -3.11, "range": "1.69 eV, 40% of their mean size (0.36 eV without RPBE)", "signs": "agree"}, "reaction_energy_eV": {"rev-vdW-DF2": -1.98, "r²SCAN+rVV10": -2.16, "optB88-vdW": -2.02, "RPBE": -1.79, "range": "0.37 eV, 19% of their mean size (0.18 eV without RPBE)", "signs": "agree"}, "rates": {"about": "By transition-state theory, at kT/h over the highest in free energy of the top and the two sides, with no tunnelling, diffusion or count of equivalent paths. Where two fragments meet, a constant is per site, and is to be multiplied by both coverages. The adsorbate's atoms vibrate harmonically on a rigid slab, with imaginary modes and those under 50 cm⁻¹ raised to that, which understates the entropy of what is loosely bound.", "°C": [200, 300, 400], "forward": {"rev-vdW-DF2_zero_point_change_to_the_top_eV": -0.02, "rev-vdW-DF2_prefactor_over_the_top_at_300_°C_per_s": "1.6e+12", "log10_rate_constant_per_s": {"rev-vdW-DF2": [11.7, 11.8, 11.9], "r²SCAN+rVV10": [12.8, 12.7, 12.6], "optB88-vdW": [11.4, 11.6, 11.7], "RPBE": [10.1, 10.5, 10.7], "range": [2.7, 2.2, 1.9], "range_without_RPBE": [1.4, 1.1, 0.9]}}, "backward": {"rev-vdW-DF2_zero_point_change_to_the_top_eV": 0.02, "rev-vdW-DF2_prefactor_over_the_top_at_300_°C_per_s": "2.9e+12", "log10_rate_constant_per_s": {"rev-vdW-DF2": [-9.5, -5.7, -3.0], "r²SCAN+rVV10": [-10.4, -6.4, -3.6], "optB88-vdW": [-10.3, -6.3, -3.5], "RPBE": [-9.1, -5.3, -2.7], "range": [1.3, 1.1, 0.9], "range_without_RPBE": [0.9, 0.7, 0.6]}}, "from_the_gas": {"about": "Of an ideal gas that is trapped at every collision, and then either leaves or takes this step, on 15 sites a nm².", "collisions_per_site_and_s_at_10_Pa": [7400.0, 6800.0, 6200.0], "log10_chance_per_collision": {"rev-vdW-DF2": [0.0, 0.0, 0.0], "r²SCAN+rVV10": [0.0, 0.0, 0.0], "optB88-vdW": [0.0, 0.0, 0.0], "RPBE": [0.0, 0.0, 0.0], "range": [0.0, 0.0, 0.0], "range_without_RPBE": [0.0, 0.0, 0.0]}}}, "in_rev-vdW-DF2": {"apart": {"CF2CCHCCF*": "C to 1 Al (×3); C to 2 Al", "CCCHCCF2*": "C to 2 Al and 1 Cu (×2); C to 1 Al (×2); C to 2 Al", "F*": "F to 1 Al"}, "along_the_path": {"before": {"eV_against_the_top_on_the_structures_mesh": -0.07, "parting_F1–C2_Å": 1.38, "bonded": "C to 1 Al (×3); C to 2 Al"}, "top": {"eV_against_the_top_on_the_structures_mesh": 0.0, "parting_F1–C2_Å": 1.41, "bonded": "C to 1 Al (×4); C to 2 Al"}, "after": {"eV_against_the_top_on_the_structures_mesh": -1.78, "parting_F1–C2_Å": 3.97, "bonded": "F to 1 Al; C to 3 Al; C to 1 Al (×2); C to 2 Al"}}, "at_the_top": {"bonds_to_the_slab_Å": {"C2–Al(s)": [2.01], "C3–Al(s)": [1.99], "C4–Al(s)": [2.34], "C6–Al(s)": [2.02, 2.14], "C7–Al(s)": [2.07]}, "own_bonds_Å": {"F1–C2": 1.41, "C2–C3": 1.39, "C3–C4": 1.44, "C4–H5": 1.1, "C4–C6": 1.42, "C6–C7": 1.5, "C7–F8": 1.41, "C7–F9": 1.4}, "bader_charge_e": -3.45, "bader_charges_e": {"F1": -0.66, "C2": -0.21, "C3": -0.67, "C4": -0.17, "H5": 0.08, "C6": -1.02, "C7": 0.47, "F8": -0.64, "F9": -0.64}, "work_function_eV": {"clean": 4.06, "with_it": 4.65}, "largest_move_of_a_slab_atom_Å": 0.36, "wavenumbers_cm-1": "29 59 130 154 179 193 212 242 264 303 363 417 483 494 534 723 746 830 859 881 909 1029 1112 1190 1319 1343 3016", "structure_Å": "F1 0.00 0.00 2.27; C2 0.34 -1.13 1.49; C3 1.70 -1.41 1.41; C4 2.73 -0.59 1.99; H5 2.47 0.09 2.82; C6 4.05 -0.54 1.47; C7 5.07 0.44 1.98; F8 6.03 -0.24 2.75; F9 4.50 1.36 2.87; Al(s) -1.18 -1.70 0.29; Al(s) 1.98 -2.93 0.15; Al(s) 2.96 0.45 -0.09; Al(s) 4.92 -1.67 0.04; Al(s) 5.93 1.35 0.32"}}, "notes": ["No barrier was sought between the gas and its adsorbed state.", "In r²SCAN+rVV10 the top lies below the reactants or the products, so the barrier is only the rise to the higher of those."], "doubts": ["Some of these results are doubtful; see the notes after them."], "notes_on_the_results": {"doubts": ["On a rigid slab the saddle has no imaginary mode, so its lowest one is left out of the rates."]}, "run_times": ["a search for a fragment's poses with the learned potential PET-MAD (97 atoms): 1,069 s on 16 vCPUs (AMD EPYC).", "a search for a step's saddles with the learned potential PET-MAD (97 atoms): 1,412 s on 16 vCPUs (AMD EPYC).", "rev-vdW-DF2 search for a saddle and its ends in our DFT code, with the learned potential PET-MAD choosing the steps (97 atoms): 2,040 s on 16 vCPUs (AMD EPYC).", "rev-vdW-DF2 relaxation of a slab in our DFT code (88 atoms): 45 s on 16 vCPUs (AMD EPYC).", "rev-vdW-DF2 single point on a slab in our DFT code, with a search for lower electronic states, 3 runs (88 to 97 atoms): 29 to 377 s each on 16 vCPUs (AMD EPYC).", "r²SCAN+rVV10 single point on a slab in our DFT code, with a search for lower electronic states, 2 runs (88 to 97 atoms): 112 to 215 s each on 16 vCPUs (AMD EPYC).", "optB88-vdW single point on a slab in our DFT code, with a search for lower electronic states, 2 runs (88 to 97 atoms): 32 to 69 s each on 16 vCPUs (AMD EPYC).", "RPBE single point on a slab in our DFT code, with a search for lower electronic states, 2 runs (88 to 97 atoms): 34 to 73 s each on 16 vCPUs (AMD EPYC).", "searches for saddles and their ends with a learned potential, and not DFT (97 atoms): 29 s on one shared H100.", "rev-vdW-DF2 force constants of an adsorbate by finite differences in our DFT code, 2 runs (97 atoms): 724 to 903 s each on 16 vCPUs (AMD EPYC)."]}